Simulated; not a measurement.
{"formula": "CsTlF2", "space_group": "C2/m", "property": "electric field gradients and quadrupole couplings", "method": {"name": "r²SCAN", "program": "dft", "known_error": "In our tests on 74 crystals, 83 quadrupole couplings of various elements lay typically 10% from the measured ones, and within 25% four times in five, though small ones can be far off."}, "notes": ["The gradients are for atoms at rest. Vzz is the tensor's principal value of largest size. A coupling is the size of eQVzz/h, for the isotope's tabulated quadrupole moment Q (Stone, IAEA, INDC(NDS)-0833, 2021). A site's number counts its element's sites in the structure's order.", "Spin–orbit coupling is left out, which can move the gradients at and beside Tl. In our tests it moved some heavy elements' by next to nothing, and Bi's in Bi₂Se₃ by over half.", "We haven't compared a gradient at Tl with measurement, so the known error doesn't cover it.", "The remaining notes are on the crystal's structure and ground state.", "Without spin–orbit coupling, the gap in r²SCAN of a halide of Tl or Pb is typically about 10% too narrow.", "With spin–orbit coupling a gap in r²SCAN is usually too narrow, so it needn't be nearer the real one than the gap without."], "structure": {"cell": {"a": 13.175, "b": 5.541, "c": 6.197, "beta": 117.73}, "sites": [["Cs", "4i", 0.1154, 0, 0.3654], ["Tl", "4i", 0.3647, 0, 0.0975], ["F", "4i", 0.1512, 0, 0.8936], ["F", "4i", 0.3549, 0, 0.4654]], "relaxed_in": "r²SCAN", "starting_structure": "a calculated one from the Alexandria database"}, "values": {"sites": {"Cs": {"Vzz_1e21_V_per_m2": 4.37, "asymmetry": 0.36, "Vzz_axis": "at 66° to its shortest bond (to F)", "isotope": "133Cs", "quadrupole_coupling_size_MHz": 0.363, "highest_NQR_line_MHz": 0.077}, "Tl": {"Vzz_1e21_V_per_m2": -20.1, "asymmetry": 0.38}, "F1": {"Vzz_1e21_V_per_m2": -2.42, "asymmetry": 0.3}, "F2": {"Vzz_1e21_V_per_m2": 3.89, "asymmetry": 0.07}}}, "ground_state": {"method": "r²SCAN", "program": "dft", "energy_above_hull_meV_per_atom": 11, "magnetic_order": "none"}, "run_times": {"this_property": ["r²SCAN single point with electric field gradients (8 atoms, 200 k-points): 7 s on 4 vCPUs (AMD EPYC)."]}}